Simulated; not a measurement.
{"formula": "Rb2TlBr5", "space_group": "I4mm", "property": "band gap", "method": {"name": "HSE06, without phonons or spin–orbit coupling, but for the values that name the coupling", "program": "dft", "known_error": "In our tests on 150 semiconductors to which it gave 1 to 4 eV, HSE06 missed the measured gap by 0.3 eV on average, and was up to about 1 eV too narrow in ionic ones."}, "notes": ["HSE06's band edges were sought on its k-mesh, at points where the ground state's bands lie at or near their edges, and where its own levels pointed to a narrower gap. So a place that symmetry doesn't fix is usually taken from those bands, and is only rough.", "The change that spin–orbit coupling makes to the gap is from HSE06 made self-consistent with it.", "Coordinates of k are in the reciprocal axes of the conventional cell."], "caution": "The crystal's structure or ground state is in some doubt; see the notes after the results.", "structure": {"cell": {"a": 8.034, "c": 9.5}, "sites": [["Rb", "4b", 0, 0.5, 0], ["Tl", "2a", 0, 0, 0.2061], ["Br", "2a", 0, 0, 0.933], ["Br", "8c", 0.234, 0.234, 0.2582]], "relaxed_in": "r²SCAN+rVV10", "starting_structure": "a calculated one from the Alexandria database"}, "values": {"band_gap_eV": 2.11, "gap_type": "indirect", "valence_top_at": "near k = (0.4, 0, 0.02)", "conduction_bottom_at": "Γ", "least_direct_gap_eV": 2.38, "least_direct_gap_at": "near k = (0.08, 0, 0)", "band_gap_with_spin_orbit_eV": 2.08, "least_direct_gap_with_spin_orbit_eV": 2.25}, "ground_state": {"method": "r²SCAN+rVV10", "program": "dft", "energy_above_hull_meV_per_atom": 46, "band_gap_eV": 1.51, "band_gap_with_spin_orbit_eV": 1.48, "magnetic_order": "none"}, "notes_on_the_results": {"notes": ["The remaining notes are on the crystal's structure and ground state.", "Another structure of this formula, one built by analogy with a form of Cs₂TlBr₅, in space group Pnma, lies 40 meV per atom below the crystal."]}, "run_times": {"this_property": ["HSE06 single point with band energies, 2 runs (8 atoms): 16 s (3×3×3 k-mesh, bands at 6 k-points) and 18 s (16 k-points, bands at 3 k-points) on 16 vCPUs (Intel Xeon).", "HSE06+SOC single point with band energies (8 atoms, 16 k-points, bands at 3 k-points): 2.1 min on 16 vCPUs (Intel Xeon).", "Together these used 43 vCPU-minutes."]}}